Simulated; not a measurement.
{"formula": "YMgAl", "space_group": "P-62m", "property": "surface energy and work function", "of": {"face": "(0 0 0 1)", "terminations": ["Y3Al, with Mg3Al2 at 2.28 Å beneath it as cut", "Mg3Al2, with Y3Al at 2.28 Å beneath it as cut"]}, "method": {"name": "r²SCAN on a slab", "program": "dft", "known_error": "In our r²SCAN tests, work functions were 0.2 eV too low on average and up to 0.7 (37 faces of 16 crystals), and five elements' mean surface energies within 21% of measurement; compounds' are untested."}, "notes": ["The surface stress is rough: in our test on one face of a metal, it went from 0.8 to 1.9 N/m with the mesh and the thickness.", "The cut breaks 19.2 Y–Mg (3.31 to 3.58 Å), 12.8 Y–Al (3.15 Å) and 6.4 Mg–Al (2.88 Å) bonds per nm², for the two new faces together.", "The slab's two sides differ, so its energy and stress are their means, and any pair of numbers is in the order of the terminations.", "The slab is bare and stoichiometric. A learned potential (PET-OMat) chose its cut and starting positions, from which r²SCAN relaxed it, with its middle held. A reconstruction may have been missed, and no other thickness was tried."], "caution": "The crystal's structure or ground state is in some doubt; see the notes after the results.", "values": {"mean_surface_energy_J_per_m2": 1.37, "work_function_eV": [3.46, 3.74], "mean_tensile_surface_stress_averaged_over_directions_N_per_m": 0.2, "outer_atoms_move_out_from_slab_middle_A": [{"Y": -0.15, "Al": 0.15}, {"Mg": -0.09, "Al": -0.22}]}, "structure": {"cell": {"a": 7.361, "c": 4.551}, "sites": [["Y", "3f", 0.4332, 0, 0], ["Mg", "3g", 0.7591, 0, 0.5], ["Al", "1a", 0, 0, 0], ["Al", "2d", "1/3", "2/3", 0.5]], "relaxed_in": "r²SCAN", "starting_structure": "a calculated one from the Materials Project", "slab": {"atoms": 27, "thickness_A": 13.7, "surface_cell": {"a": 7.36, "b": 7.36, "gamma": 120.0}}}, "ground_state": {"method": "r²SCAN", "program": "dft", "energy_above_hull_meV_per_atom": 0, "magnetic_order": "none"}, "notes_on_the_results": {"notes": ["The remaining notes are on the crystal's structure and ground state.", "Learned potentials relaxed some other structures of this formula and put them higher, and DFT didn't calculate them, so one may still be lower."]}, "run_times": {"this_property": ["The learned potential PET-OMat, first guess at the structure, which DFT may not use (9 atoms): 11 s on 4 vCPUs (AMD EPYC).", "The learned potential PET-OMat, screening and relaxations of candidate slabs, 3 runs (at most 112 atoms): from 19 s (1 face) to 2.8 min (11 faces) on 16 vCPUs (AMD EPYC), summing to 3.7 min.", "r²SCAN relaxation in a fixed cell, 4 runs (cell with vacuum): from 21 s (27 atoms, 25 k-points, 5 steps) to 70 s (36 atoms, 25 k-points, 4 steps) on 16 vCPUs (AMD EPYC), summing to 2.5 min.", "r²SCAN single point, 4 runs (cell with vacuum): from 18 s (27 atoms, 64 k-points) to 68 s (36 atoms, 49 k-points) on 16 vCPUs (AMD EPYC), summing to 2.6 min.", "r²SCAN single point, 3 runs (9 atoms): from 22 s (960 k-points) to 72 s (1,127 k-points) on 4 vCPUs (AMD EPYC), summing to 2.7 min.", "Together these used 2.5 vCPU-hours.", "These runs were for 4 cuts of its faces together."]}}